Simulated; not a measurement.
{"formula": "Na2ZnPo2", "space_group": "Ibam", "property": "spin–orbit splittings at the band edges", "method": {"name": "r²SCAN with spin–orbit coupling", "program": "dft", "known_error": "In our tests on 11 semiconductors with no atom heavier than tellurium, r²SCAN's split-off energies were typically 5% under the measured ones (in Carrier and Wei, arXiv:cond-mat/0403409), while its gaps are usually too narrow, and its spin splittings have had only one test against measurement (Sakano et al., arXiv:1205.3005)."}, "notes": ["The bands, and so the gap, were made self-consistent with spin–orbit coupling, with no atom moved.", "The crystal has an inversion, which with time reversal keeps every level twofold, so no band's spins are split.", "The remaining notes are on the crystal's structure and ground state.", "Nearly all the compounds of Po from which the hull is built are copies of like elements' compounds, so a missing competing phase is likelier than usual.", "Without spin–orbit coupling, the gap in r²SCAN+rVV10 of a compound of Pb, Bi or Po can be far wider than the real one, as it is in PbTe and Bi₂Te₃.", "With spin–orbit coupling a gap in r²SCAN+rVV10 is usually too narrow, so it needn't be nearer the real one than the gap without."], "values": {"r²SCAN_gap_without_the_coupling_eV": 1.49, "r²SCAN_gap_with_the_coupling_eV": 0.77, "valence_top_at": "Γ", "conduction_bottom_at": "Γ", "valence_spin_splitting_meV": 0, "valence_spin_splitting_coefficient_α_eV_Å": 0, "conduction_spin_splitting_meV": 0, "conduction_spin_splitting_coefficient_α_eV_Å": 0}, "structure": {"cell": {"a": 6.992, "b": 12.949, "c": 6.672}, "sites": [["Na", "8j", 0.1789, 0.3718, 0], ["Zn", "4a", 0, 0, 0.25], ["Po", "8j", 0.2165, 0.1239, 0]], "relaxed_in": "r²SCAN+rVV10", "starting_structure": "a calculated one, made by putting other elements into a structure from the Materials Project or the Crystallography Open Database, with its cell estimated from like compounds, by learned potentials and a fit to DFT's volumes"}, "ground_state": {"method": "r²SCAN+rVV10", "program": "dft", "energy_above_hull_meV_per_atom": 0, "magnetic_order": "none"}, "notes_on_the_results": {"notes": ["Without the coupling, the valence edge at Γ has three levels within 42 meV. With it, the second pair of levels there lies 32 meV lower than the first, and the third 1.42 eV lower. The closest fit to one threefold level has a split-off energy of 1.40 eV. That doesn't count as a value, since without the coupling another level lies 830 meV lower, and the coupling here may be strong enough to mingle the two.", "Without the coupling, the conduction edge isn't a threefold level that lies clear of the other bands, so it gets no split-off energy."]}, "run_times": {"this_property": ["r²SCAN single point, 2 runs (10 atoms): 25 s (32 k-points) and 34 s (128 k-points) on 4 vCPUs (Intel Xeon).", "r²SCAN single point with band energies, 2 runs (10 atoms, 32 k-points): 8 s (bands at 4 k-points) and 54 s (bands at 57 k-points) on 4 vCPUs.", "r²SCAN+SOC single point with band energies (10 atoms, 32 k-points, with a search for the band edges over many further k-points): 2.1 min on 16 vCPUs (AMD EPYC).", "Together these used 42 vCPU-minutes."]}}